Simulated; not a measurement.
{"series": "C between the atoms in different crystals, at a charge of 0, as a scatterer of heat", "what_changes": "the host, in order of its own conductivity", "about": "These values are gathered from the members' own records, and the series may have further members that aren't given here. A pair of members is compared in the methods that have both. The methods disagree on it if two put it in opposite orders, each by more than any stated margin, and it's otherwise too close to tell if one is within that margin. Signs are counted likewise. A percentage is null where the mean size is within the margin. Agreement between methods doesn't show that they're right.", "quantities": [{"quantity": "the thermal resistivity that 1e20 defects per cm³ add at 300 K, in m K/kW", "methods_and_checks": ["Each value is from VASP's force constants in that method, our T-matrix for one defect, and phono3py's Boltzmann equation, with our own sum over the three lowest branches. HSE06 and PBEsol take part of their force constants from r²SCAN, so the three aren't independent. Scattering by free carriers is left out, and for dopants that give them the measured added resistivity is typically four times r²SCAN's. For other impurities r²SCAN's is typically off by a factor of 1.6, either way. Both missed our pass mark of 1.5. Defects nearly always lower the conductivity, so the tally of signs says little here."], "members": [{"member": "monoclinic HfO2", "r²SCAN": 11.1}, {"member": "GaAs", "note": "It's rough in HSE06, for a reason that its own record gives.", "HSE06": 14.5, "PBEsol": 18.2}, {"member": "MgO", "r²SCAN": 8.13, "HSE06": 7.94, "PBEsol": 8.66}, {"member": "InP", "note": "It's rough in r²SCAN and HSE06, for a reason that its own record gives.", "r²SCAN": 27.3, "HSE06": 24.4, "PBEsol": 30.5}, {"member": "Si", "note": "It's rough in r²SCAN and HSE06, for a reason that its own record gives.", "r²SCAN": 9.58, "HSE06": 9.88}, {"member": "BP", "note": "It's rough in PBEsol, for a reason that its own record gives.", "r²SCAN": 5.32, "HSE06": 5.57, "PBEsol": 6.47}], "agreement": {"all methods": {"on_each_member's_sign": {"agree": 5, "disagree": 0}, "on_each_pair's_order": {"agree": 9, "disagree": 0}}, "HSE06 against r²SCAN": {"on_each_member's_sign": {"agree": 4, "disagree": 0}, "on_each_pair's_order": {"agree": 6, "disagree": 0}, "mean_difference": -0.635, "mean_absolute_difference_as_percent_of_the_mean_size": 7.2, "mean_absolute_difference_in_changes_between_members_as_percent_of_their_mean_size": 14.9}, "PBEsol against r²SCAN": {"on_each_member's_sign": {"agree": 3, "disagree": 0}, "on_each_pair's_order": {"agree": 3, "disagree": 0}, "mean_difference": 1.63, "mean_absolute_difference_as_percent_of_the_mean_size": 12.0, "mean_absolute_difference_in_changes_between_members_as_percent_of_their_mean_size": 12.1}}}, {"quantity": "the fall in the conductivity, as a mean over directions, at 300 K with 1e20 defects per cm³, in per cent", "methods_and_checks": ["Each value is from VASP's force constants in that method, our T-matrix for one defect, and phono3py's Boltzmann equation, with our own sum over the three lowest branches. HSE06 and PBEsol take part of their force constants from r²SCAN, so the three aren't independent. Scattering by free carriers is left out, and for dopants that give them the measured added resistivity is typically four times r²SCAN's. For other impurities r²SCAN's is typically off by a factor of 1.6, either way. Both missed our pass mark of 1.5. Defects nearly always lower the conductivity, so the tally of signs says little here."], "members": [{"member": "monoclinic HfO2", "r²SCAN": 12.7}, {"member": "GaAs", "note": "It's rough in HSE06, for a reason that its own record gives.", "HSE06": 40.5, "PBEsol": 40.1}, {"member": "MgO", "r²SCAN": 29.0, "HSE06": 28.9, "PBEsol": 30.4}, {"member": "InP", "note": "It's rough in r²SCAN and HSE06, for a reason that its own record gives.", "r²SCAN": 63.4, "HSE06": 63.1, "PBEsol": 61.5}, {"member": "Si", "note": "It's rough in r²SCAN and HSE06, for a reason that its own record gives.", "r²SCAN": 60.3, "HSE06": 62.3}, {"member": "BP", "note": "It's rough in PBEsol, for a reason that its own record gives.", "r²SCAN": 70.6, "HSE06": 74.1, "PBEsol": 75.5}], "agreement": {"margin": 1.0, "all methods": {"on_each_member's_sign": {"agree": 5, "disagree": 0}, "on_each_pair's_order": {"agree": 8, "disagree": 0, "too_close_to_tell": 1}}, "HSE06 against r²SCAN": {"on_each_member's_sign": {"agree": 4, "disagree": 0}, "on_each_pair's_order": {"agree": 5, "disagree": 0, "too_close_to_tell": 1}, "mean_difference": 1.28, "mean_absolute_difference_as_percent_of_the_mean_size": 2.6, "mean_absolute_difference_in_changes_between_members_as_percent_of_their_mean_size": 10.6}, "PBEsol against r²SCAN": {"on_each_member's_sign": {"agree": 3, "disagree": 0}, "on_each_pair's_order": {"agree": 3, "disagree": 0}, "mean_difference": 1.47, "mean_absolute_difference_as_percent_of_the_mean_size": 5.0, "mean_absolute_difference_in_changes_between_members_as_percent_of_their_mean_size": 16.3}}}]}